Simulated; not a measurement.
{"formula": "BaPtIn3", "space_group": "I4mm", "property": "relaxed structure and formation energy", "method": {"name": "r²SCAN", "program": "our DFT code", "known_error": "On alloys and other crystals with few anions or none in our tests, it missed measured formation enthalpies by 0.05 eV per atom and volumes by 1.5% on average. Its competing phases and elements may have used one too. Put on one zero, their energies agreed within 0.13 meV per atom in nine of ten, but about one magnetic run in fifty ended in another state."}, "notes": ["A learned potential took the relaxation's first steps, and DFT finished it. No distortion of lower symmetry was looked for, except any that an order of spins or orbitals brings, so the crystal may be unstable against one.", "The values with spin–orbit coupling rest on a further run, with no atom moved. All the others leave it out. In our tests on six compounds, our DFT code and VASP differed by 0.01 eV per atom on average in the coupling's effect on the formation energy.", "The hull is built from a list of measured and predicted phases of these elements, in the same method. Most of those were relaxed by a learned potential and then loosely by DFT, which in a few left the potential's cell as it was.", "In our tests the cohesive energies of 22 transition metals missed by 0.4 eV per atom on average, and a compound carries its elements' errors in proportion.", "The states at the Fermi level are averaged over about 0.1 eV.", "A label such as In1 counts that element's sites, in the structure's order.", "The formation energy is relative to bcc Ba, fcc Pt and tetragonal In.", "The relaxed crystal is itself among the listed phases, one from the Materials Project."], "structure": {"cell": {"a": 4.807, "c": 11.688}, "sites": [["Ba", "2a", 0, 0, 0], ["Pt", "2a", 0, 0, 0.3714], ["In", "2a", 0, 0, 0.6004], ["In", "4b", 0, 0.5, 0.26]], "relaxed_in": "r²SCAN", "before_relaxation": {"source": "a calculated one from the Materials Project", "space_group": "I4mm", "cell": {"a": 4.818, "c": 11.707}, "sites": [["Ba", "2a", 0, 0, 0], ["Pt", "2a", 0, 0, 0.3698], ["In", "2a", 0, 0, 0.5985], ["In", "4b", 0, 0.5, 0.2593]]}}, "values": {"formation_energy_eV_per_atom": -0.689, "energy_above_hull_meV_per_atom": 11, "cohesive_energy_eV_per_atom": 3.67, "band_gap_eV": 0.0, "states_at_fermi_level_per_eV_per_atom": 0.49, "unenhanced_sommerfeld_coefficient_mJ_per_K2_per_mol_of_atoms": 1.15, "density_g_per_cm3": 8.32, "volume_Å3_per_atom": 27.01, "magnetic_order": "none", "formation_energy_with_spin_orbit_eV_per_atom": -0.675, "band_gap_with_spin_orbit_eV": 0.0, "states_at_fermi_level_with_spin_orbit_per_eV_per_atom": 0.49, "dimensions_of_bonding": 3, "is_polar": true, "nearest_neighbours_Å": {"Pt–In": 2.68, "Ba–In": 3.6}, "neighbours": {"Ba": "12 In (4 at 3.60, 4 at 3.69 and 4 at 3.87 Å) and 4 Pt at 3.72 Å", "Pt": "5 In (1 at 2.68 and 4 at 2.73 Å) and 4 Ba at 3.72 Å", "In1": "1 Pt at 2.68 Å, 4 In at 3.04 Å and 4 Ba at 3.60 Å", "In2": "2 Pt at 2.73 Å (123° apart), 6 In (2 at 3.04 and 4 at 3.40 Å) and 4 Ba (2 at 3.69 and 2 at 3.87 Å) [distorted cuboctahedron]"}, "lowest_mixture_of_other_formulas": [{"formula": "BaPt2In5", "space_group": "Immm", "share_of_atoms": 0.533, "formation_energy_eV_per_atom": -0.673, "structure_is_from": "Alexandria"}, {"formula": "BaPtIn2", "space_group": "Cmcm", "share_of_atoms": 0.267, "formation_energy_eV_per_atom": -0.779, "structure_is_from": "the Materials Project"}, {"formula": "BaIn2", "space_group": "Imma", "share_of_atoms": 0.2, "formation_energy_eV_per_atom": -0.655, "structure_is_from": "the Materials Project"}], "energy_above_that_mixture_meV_per_atom": 9}, "notes_on_the_results": {"notes": ["The crystal lies 11 meV per atom above another structure of this formula, one built by analogy with a form of BaPdPtIn₂, in space group P4/nmm. That structure has a formation energy of −0.699 eV per atom and 27.0 Å³ per atom, and is listed with 10 atoms in its primitive cell. On its own mesh of k-points, that structure's gap is zero in r²SCAN.", "No moments survive from a start with parallel spins."]}, "run_times": {"relaxation_and_ground_state": ["The learned potential PET-MAD, first guess at the structure, which DFT may not use (5 atoms): 12 s on 4 vCPUs (Intel Xeon).", "Our DFT code, r²SCAN single point, 4 runs (5 atoms): from 8 s (243 k-points, light settings) to 14 s (600 k-points) on 4 vCPUs (AMD EPYC), summing to 43 s.", "Our DFT code, r²SCAN relaxation (5 atoms, 288 k-points, 5 steps): 20 s on 4 vCPUs (AMD EPYC).", "Our DFT code, r²SCAN single point with band energies (5 atoms, 400 k-points, bands at 153 k-points): 27 s on 4 vCPUs (AMD EPYC).", "Our DFT code, r²SCAN single point with density of states (5 atoms, 147 k-points, 1,176-point k-mesh for the density of states): 19 s on 4 vCPUs (AMD EPYC).", "Our DFT code, r²SCAN+SOC single point with density of states (5 atoms, 147 k-points, 1,176-point k-mesh for the density of states): 21 s on 16 vCPUs (AMD EPYC).", "Together these used 14 vCPU-minutes."]}}